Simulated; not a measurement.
{"formula": "Y2NiGa2", "space_group": "C2/m", "property": "electric field gradients and quadrupole couplings", "method": {"name": "r²SCAN", "program": "our DFT code", "known_error": "In our tests on 74 crystals, 83 quadrupole couplings of various elements lay typically 10% from the measured ones, and within 25% four times in five, though small ones can be far off."}, "notes": ["The gradients are for atoms at rest. Vzz is the tensor's principal value of largest size. A coupling is the size of eQVzz/h, for the isotope's tabulated quadrupole moment Q (Stone, IAEA, INDC(NDS)-0833, 2021). A site's number counts its element's sites in the structure's order.", "The gradient at Ni is less sure than the known error says. In our repeats of gradients over 0.3 × 10²¹ V/m² that passed our other checks, our DFT code's and VASP's sizes differed by over a quarter at 17 of 48 sites of Ni and 12 of 44 of Ir, against 4% of all others."], "caution": "Some of these results are doubtful; see the notes after them.", "structure": {"cell": {"a": 10.551, "b": 4.209, "c": 10.359, "beta": 117.45}, "sites": [["Y", "4i", 0.0087, 0, 0.334], ["Y", "4i", 0.189, 0, 0.1158], ["Ni", "4i", 0.2765, 0, 0.6545], ["Ga", "4i", 0.3411, 0, 0.4403], ["Ga", "4i", 0.4833, 0, 0.1184]], "relaxed_in": "r²SCAN", "starting_structure": "a calculated one from the Alexandria database"}, "values": {"sites": {"Y1": {"Vzz_1e21_V_per_m2": -2.16, "asymmetry": 0.78}, "Y2": {"Vzz_1e21_V_per_m2": 2.8, "asymmetry": 0.7}, "Ni": {"Vzz_1e21_V_per_m2": 3.2, "asymmetry": 0.34, "isotope": "61Ni", "quadrupole_coupling_size_MHz": 12.5, "highest_NQR_line_MHz": 6.39}, "Ga1": {"Vzz_1e21_V_per_m2": -7.08, "asymmetry": 0.76, "Vzz_axis": "along b", "isotope": "69Ga", "quadrupole_coupling_size_MHz": 29.3, "highest_NQR_line_MHz": 16.0}, "Ga2": {"Vzz_1e21_V_per_m2": 2.71, "asymmetry": 0.3, "Vzz_axis": "along c (towards a neighbouring Ga)", "isotope": "69Ga", "quadrupole_coupling_size_MHz": 11.2, "highest_NQR_line_MHz": 5.68}}}, "ground_state": {"method": "r²SCAN", "program": "our DFT code", "energy_above_hull_meV_per_atom": 20, "magnetic_order": "none"}, "notes_on_the_results": {"notes": ["By Löwdin's projections, Ga1's p orbital along the axis of Vzz holds 0.94 electrons, and the two across it 0.82 each on average; Ga2's p orbital along the axis of Vzz holds 0.80 electrons, and the two across it 0.95 each on average. These counts move charge from anions to cations, so they compare only between sites with like neighbours, and to about 0.03 electron. In our tests an imbalance of under 0.2 electron followed the gradient poorly.", "At Y1, Y2 and Ni, a coarser mesh of k-points may change the gradient by up to a quarter, or by 0.04 × 10²¹ V/m² where it is small."]}, "run_times": {"this_property": ["Our DFT code, r²SCAN single point with electric field gradients, 2 runs (10 atoms): 28 s (960 k-points) and 55 s (2,304 k-points) on 16 vCPUs (AMD EPYC).", "Our DFT code, r²SCAN single point (10 atoms, 480 k-points): 22 s on 16 vCPUs (AMD EPYC).", "Together these used 28 vCPU-minutes."]}}